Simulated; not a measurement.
{"formula": "AgCuHgSnSe4", "space_group": "I-4", "property": "electric field gradients and quadrupole couplings", "method": {"name": "r²SCAN+rVV10", "program": "dft", "known_error": "These runs use's own PAW data, which differ from the ground state's."}, "notes": ["The gradients are for atoms at rest. Vzz is the tensor's principal value of largest size. A coupling is the size of eQVzz/h, for the isotope's tabulated quadrupole moment Q (Stone, IAEA, INDC(NDS)-0833, 2021).", "Spin–orbit coupling is left out, which can move the gradients at and beside Hg and Sn. In our tests it moved some heavy elements' by next to nothing, and Bi's in Bi₂Se₃ by over half.", "We haven't compared a gradient at Hg with measurement, so the known error doesn't cover it.", "The remaining notes are on the crystal's structure and ground state.", "r²SCAN+rVV10 puts Cu's and Ag's filled d levels too high, so such a compound's gap is typically 0.6 to 1.1 eV too narrow, and can close."], "caution": "Some of these results are doubtful; see the notes after them.", "values": {"sites": {"Ag": {"Vzz_1e21_V_per_m2": -3.86, "asymmetry": 0.0}, "Cu": {"Vzz_1e21_V_per_m2": 2.3, "asymmetry": 0.0, "isotope": "63Cu", "quadrupole_coupling_size_MHz": 12.2, "highest_NQR_line_MHz": 6.11}, "Hg": {"Vzz_1e21_V_per_m2": -9.34, "asymmetry": 0.0, "Vzz_axis": "along c", "isotope": "201Hg", "quadrupole_coupling_size_MHz": 87.4, "highest_NQR_line_MHz": 43.7}, "Sn": {"Vzz_1e21_V_per_m2": 1.99, "asymmetry": 0.0}, "Se": {"Vzz_1e21_V_per_m2": 24.1, "asymmetry": 0.59}}}, "structure": {"cell": {"a": 5.82, "c": 12.243}, "sites": [["Ag", "2a", 0, 0, 0], ["Cu", "2c", 0, 0.5, 0.25], ["Hg", "2b", 0, 0, 0.5], ["Sn", "2d", 0, 0.5, 0.75], ["Se", "8g", 0.2334, 0.2587, 0.1349]], "relaxed_in": "r²SCAN+rVV10", "starting_structure": "a calculated one from the Open Quantum Materials Database"}, "ground_state": {"method": "r²SCAN+rVV10", "program": "dft", "energy_above_hull_meV_per_atom": 23, "magnetic_order": "none"}, "notes_on_the_results": {"notes": ["At Ag, Cu, Sn and Se, a coarser mesh of k-points may change the gradient by up to a quarter, or by 0.04 × 10²¹ V/m² where it is small."]}, "run_times": {"this_property": ["r²SCAN+rVV10 single point with electric field gradients (8 atoms, 2,000 k-points): 5.3 min on 4 vCPUs (Intel Xeon).", "r²SCAN+rVV10 single point with electric field gradients on a coarser k-mesh as a check (8 atoms, 972 k-points): 78 s on 4 vCPUs (Intel Xeon).", "Together these used 26 vCPU-minutes."]}}